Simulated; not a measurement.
{"formula": "Nb3Rh4Zn", "space_group": "Pmma", "property": "electric field gradients and quadrupole couplings", "method": {"name": "r²SCAN", "program": "dft", "known_error": "In our tests on 74 crystals, 83 quadrupole couplings of various elements lay typically 10% from the measured ones, and within 25% four times in five, though small ones can be far off."}, "notes": ["The gradients are for atoms at rest. Vzz is the tensor's principal value of largest size. A coupling is the size of eQVzz/h, for the isotope's tabulated quadrupole moment Q (Stone, IAEA, INDC(NDS)-0833, 2021). A site's number counts its element's sites in the structure's order."], "caution": "Some of these results are doubtful; see the notes after them.", "values": {"sites": {"Nb1": {"Vzz_1e21_V_per_m2": 5.34, "asymmetry": 0.15, "Vzz_axis": "along b (towards a neighbouring Zn)", "isotope": "93Nb", "quadrupole_coupling_size_MHz": 41.3, "highest_NQR_line_MHz": 6.87}, "Nb2": {"Vzz_1e21_V_per_m2": -0.35, "asymmetry": 0.18, "Vzz_axis": "along b (towards a neighbouring Nb)", "isotope": "93Nb", "quadrupole_coupling_size_MHz": 2.75, "highest_NQR_line_MHz": 0.456}, "Nb3": {"Vzz_1e21_V_per_m2": -4.33, "asymmetry": 0.22, "Vzz_axis": "along b (towards a neighbouring Nb)", "isotope": "93Nb", "quadrupole_coupling_size_MHz": 33.5, "highest_NQR_line_MHz": 5.57}, "Rh1": {"Vzz_1e21_V_per_m2": 4.33, "asymmetry": 0.32}, "Rh2": {"Vzz_1e21_V_per_m2": 4.37, "asymmetry": 0.54}, "Zn": {"Vzz_1e21_V_per_m2": -1.75, "asymmetry": 0.15, "isotope": "67Zn", "quadrupole_coupling_size_MHz": 5.15, "highest_NQR_line_MHz": 1.54}}}, "structure": {"cell": {"a": 9.036, "b": 5.665, "c": 4.729}, "sites": [["Nb", "2a", 0, 0, 0], ["Nb", "2e", 0.25, 0, 0.3887], ["Nb", "2f", 0.25, 0.5, 0.3595], ["Rh", "4h", 0, 0.2534, 0.5], ["Rh", "4k", 0.25, 0.2572, 0.8726], ["Zn", "2b", 0, 0.5, 0]], "relaxed_in": "r²SCAN", "starting_structure": "a calculated one from the Alexandria database"}, "ground_state": {"method": "r²SCAN", "program": "dft", "energy_above_hull_meV_per_atom": 59, "magnetic_order": "none"}, "notes_on_the_results": {"notes": ["At Nb2, a coarser mesh of k-points changes the gradient by 7%.", "By Löwdin's projections, Nb1's d orbitals hold 4.28 electrons, and dxy + dx²−y² − (dxz + dyz)/2 − dz² is +0.16, with z along the axis of Vzz; Nb2's d orbitals hold 4.17 electrons, and dxy + dx²−y² − (dxz + dyz)/2 − dz² is −0.16, with z along the axis of Vzz; Nb3's d orbitals hold 4.30 electrons, and dxy + dx²−y² − (dxz + dyz)/2 − dz² is −0.32, with z along the axis of Vzz. These counts move charge from anions to cations, so they compare only between sites with like neighbours, and to about 0.03 electron. A positive imbalance makes Vzz more positive, but uneven p orbitals, which aren't counted, often outweigh it.", "At Rh1, Rh2 and Zn, a coarser mesh of k-points may change the gradient by up to a quarter, or by 0.04 × 10²¹ V/m² where it is small."]}, "run_times": {"this_property": ["r²SCAN single point with electric field gradients, 2 runs (16 atoms): 24 s (720 k-points) and 24 s (378 k-points) on 16 vCPUs (Intel Xeon).", "r²SCAN single point (16 atoms, 378 k-points): 35 s on 16 vCPUs (Intel Xeon).", "Together these used 22 vCPU-minutes."]}}